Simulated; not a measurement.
{"formula": "K2NaCaBr5", "space_group": "Cmc2_1", "property": "effective masses", "method": {"name": "r²SCAN+rVV10 without spin–orbit coupling or phonons, as the bare bands' conductivity masses, averaged over each edge's carriers at 300 K", "program": "The DFT code and BoltzTraP2 26.3.1", "known_error": "We have no test on bands as narrow as its holes', whose masses depend strongly on the functional, and whose real carriers often hop as small polarons, while in our tests the electrons' masses of 12 semiconductors were 8% off HSE06's."}, "notes": ["A carrier's mass is the harmonic mean over directions.", "The distance to the next band is the least at one k-point, among the states within 0.1 eV of the edge.", "Coordinates of k are in the reciprocal axes of the conventional cell.", "The remaining notes are on the crystal's structure and ground state.", "The gap of a halide in r²SCAN+rVV10 is typically 25 to 35% too narrow, by our tests."], "structure": {"cell": {"a": 4.36, "b": 18.463, "c": 14.3}, "sites": [["K", "4a", 0, 0.0927, 0], ["K", "4a", 0, 0.1331, 0.369], ["Na", "4a", 0, 0.4643, 0.2146], ["Ca", "4a", 0, 0.2197, 0.646], ["Br", "4a", 0, 0.0692, 0.6042], ["Br", "4a", 0, 0.2685, 1.0071], ["Br", "4a", 0, 0.3026, 0.2787], ["Br", "4a", 0, 0.3732, 0.674], ["Br", "4a", 0, 0.4956, 0.8974]], "relaxed_in": "r²SCAN+rVV10", "starting_structure": "a calculated one from the Alexandria database"}, "values": {"electron_mass_mₑ": 0.4, "electron_masses_by_direction_mₑ": {"along a": 0.34, "along c": 0.43, "along b": 0.43}, "electron_density_of_states_mass_mₑ": 0.39, "effective_density_of_conduction_states_at_300_K_per_cm3": 6.1e+18, "conduction_bottom_at": "Γ", "distance_to_the_next_conduction_band_eV": 0.2, "hole_mass_mₑ": 9.3, "hole_masses_by_direction_mₑ": {"along a": 4.9, "along c": 12, "along b": 30}, "hole_density_of_states_mass_mₑ": 9.3, "effective_density_of_valence_states_at_300_K_per_cm3": 7.2e+20, "valence_top_at": "near k = (0.09, 0.03, 0)", "distance_to_the_next_valence_band_eV": 0.0}, "ground_state": {"method": "r²SCAN+rVV10", "program": "dft", "energy_above_hull_meV_per_atom": 33, "magnetic_order": "none"}, "run_times": {"this_property": ["r²SCAN+rVV10 single point with band energies, 5 runs (18 atoms, 20 k-points): from 33 s (bands at 79 k-points) to 2.2 min (bands at 320 k-points) on 16 vCPUs (Intel Xeon), summing to 5.8 min.", "r²SCAN+rVV10 single point with band energies (18 atoms, 20 k-points, bands at 1 k-point): 19 s on 4 vCPUs (Intel Xeon).", "BoltzTraP2, band interpolation and Boltzmann transport (18 atoms, 11 bands, 211 irreducible k-points): 5 s on 4 vCPUs (AMD EPYC).", "Together these used 94 vCPU-minutes."]}}